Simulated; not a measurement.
{"formula": "Ti3Pd2Pt", "space_group": "P4/mmm", "property": "orbital make-up of the electronic states", "method": {"name": "r²SCAN, with Löwdin's projections of the states", "program": "our DFT code", "known_error": "In our tests on 61 crystals, our DFT code and VASP agreed within 0.05 eV on a centre and 1 point on a share nine times in ten, but another choice of orbitals often changes a share by 10 to 60% of itself, and typically moves a centre by 0.1 eV, or by 0.3 for an early metal's d and 0.7 for a metal's p."}, "notes": ["Our DFT code projects the states on free atoms' orbitals, made orthogonal by Löwdin's method, and our own script averages over energy, so counts and shares are approximate.", "A shell's centre is the mean energy of the middle 80% of its filled states, over all its element's atoms, and its marks are the means around their 10% and 90% points. Its count includes its share of the bonds, so a formally empty shell has one too.", "Energies are from the Fermi level, and states are counted down to −12 eV, or −17 for Ti 3d. A shell may have gaps between its marks, so its centre is a mean and needn't be a level. Weight in a distant band can pull a mark far out, and the centre too.", "Densities of states are of both spins, and are converged to about 5%, except beside narrow peaks and in dips. Those at the Fermi level are averaged over about 0.1 eV, so beside a steep edge they take in its tail.", "The rest of the states lies in shells that aren't named, such as most elements' outer s, or in no orbital, as between the atoms. Most metals' empty p shells aren't projected on, so their neighbours' counts and shares take in part of that weight.", "These states are calculated without spin–orbit coupling, which would split Pt 5d.", "The remaining notes are on the crystal's structure and ground state.", "r²SCAN can give a metal moments that are too large, or that the real one lacks, and can choose the wrong order."], "caution": "The crystal's structure or ground state is in some doubt; see the notes after the results.", "values": {"filled_shells": {"Ti 3d": {"electrons_per_atom": 2.8, "centre_eV": -1.91, "lower_mark_eV": -4.9, "upper_mark_eV": -0.3}, "Pd 4d": {"electrons_per_atom": 9.2, "centre_eV": -3.81, "lower_mark_eV": -5.0, "upper_mark_eV": -2.3}, "Pt 5d": {"electrons_per_atom": 8.9, "centre_eV": -4.26, "lower_mark_eV": -5.8, "upper_mark_eV": -2.4}}, "states_at_the_fermi_level_per_eV_per_atom": 0.73, "mean_states_per_eV_per_atom_in_ranges_from_the_fermi_level": {"−1.5 to 0 eV": 0.79, "−0.3 to 0 eV": 0.8, "0 to 0.3 eV": 0.71, "0 to 1.5 eV": 1.05}, "shares_at_the_fermi_level_percent": {"Ti 3d": 71, "Pd 4d": 11, "Pt 5d": 5, "the rest": 12}, "states_at_the_fermi_level_per_eV_per_atom_of_its_element": {"Ti 3d": 1.05, "Pd 4d": 0.25, "Pt 5d": 0.22}}, "structure": {"cell": {"a": 2.826, "c": 11.581}, "sites": [["Ti", "1a", 0, 0, 0], ["Ti", "2g", 0, 0, 0.3343], ["Pd", "2h", 0.5, 0.5, 0.1659], ["Pt", "1d", 0.5, 0.5, 0.5]], "relaxed_in": "r²SCAN", "starting_structure": "a calculated one from the Alexandria database"}, "ground_state": {"method": "r²SCAN", "program": "our DFT code", "energy_above_hull_meV_per_atom": 37, "magnetic_order": "antiferromagnetic", "kind_of_order_is_decided_in_this_method": false}, "notes_on_the_results": {"notes": ["Within 1.5 eV of the Fermi level the density of states, per eV and atom and averaged over about 0.1 eV, is highest (1.56) at +1.10 eV. Within 1.5 eV of the Fermi level it is lowest (0.56) at the lower end of that range.", "The remaining notes are on the crystal's structure and ground state.", "The magnetic order is undecided, since the lowest states are too close to rank with confidence."]}, "run_times": {"this_property": ["Our DFT code, r²SCAN single point with density of states (12 atoms, 507 k-points, 1,587-point k-mesh for the density of states, spin-polarised): 36 s on 16 vCPUs (AMD EPYC)."]}}